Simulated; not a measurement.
{"formula": "Hf2Cr3Si", "space_group": "P6_3/mmc", "property": "altermagnetism and spin splitting", "method": {"name": "r²SCAN", "program": "dft", "known_error": "Its classing of a given order agreed with a second analysis for all 137 antiferromagnets in our tests, so it is as sure as the calculated order and structure."}, "notes": ["The values leave out spin–orbit coupling.", "The remaining notes are on the crystal's structure and ground state.", "r²SCAN puts the magnetic metals Cr, Fe and Co too low in energy beside many of their compounds, so one that has been made can seem unstable, most of all where that element is among its competing phases.", "r²SCAN can give a metal moments that are too large, or that the real one lacks, and can choose the wrong order."], "caution": "The crystal's structure or ground state is in some doubt; see the notes after the results.", "values": {"is_altermagnet": false, "largest_spin_moment_within_a_sphere_μB": 1.81}, "structure": {"cell": {"a": 5.03, "c": 8.219}, "sites": [["Hf", "4f", "1/3", "2/3", 0.0646], ["Cr", "6h", 0.8265, 0.653, 0.25], ["Si", "2a", 0, 0, 0]], "relaxed_in": "r²SCAN", "starting_structure": "a calculated one from the Materials Project"}, "ground_state": {"method": "r²SCAN", "program": "dft", "energy_above_hull_meV_per_atom": 171, "magnetic_order": "antiferromagnetic"}, "notes_on_the_results": {"notes": ["In the calculated order, spins are opposed in 2/3 of the Cr–Cr pairs at 2.41 Å and in 2/3 at 2.62 Å. The real crystal's pattern can be another.", "It isn't an altermagnet, since an inversion takes one spin's atoms to the other's, which makes the two spins' bands the same at every k-point. None of the orders that were searched is one.", "The remaining notes are on the crystal's structure and ground state.", "In its magnetic order, a distortion shifts atoms by up to 0.02 Å, which is averaged out in the structure that is given."]}}